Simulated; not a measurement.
{"formula": "GdRu2B2", "space_group": "Fddd", "property": "Bader charges", "method": {"name": "r²SCAN, with Bader's analysis of the density", "program": "our DFT code", "known_error": "In our tests on over 100 crystals, our DFT code's and VASP's mean charges of an element differed by 0.01 e in the median, and by about 0.3 e at most, in perchlorates, where our DFT code's match a calculation with all the electrons."}, "notes": ["A Bader charge is not an oxidation state: in a salt it's usually smaller, and in an alloy it also counts how the atoms share the space.", "Our own script averages the atoms' charges, and gives any maximum of the density on a bond between two like atoms of a non-metal or metalloid to those atoms.", "Electrons between the atoms, as in an electride, count as an atom's unless the density has a maximum there.", "The remaining notes are on the crystal's structure and ground state.", "r²SCAN can choose the wrong magnetic order in a metal."], "caution": "The crystal's structure or ground state is in some doubt; see the notes after the results.", "values": {"mean_charges_e": {"Gd": 1.67, "Ru": -0.48, "B": -0.35}, "mean_basin_volumes_Å3": {"Gd": 17.0, "Ru": 17.6, "B": 9.9}}, "structure": {"origin_choice": 2, "cell": {"a": 6.58, "b": 8.953, "c": 9.785}, "sites": [["Gd", "8a", 0.125, 0.125, 0.125], ["Ru", "16g", 0.125, 0.125, 0.487], ["B", "16f", 0.125, 0.4382, 0.125]], "relaxed_in": "r²SCAN", "starting_structure": "a calculated one from the Materials Project"}, "ground_state": {"method": "r²SCAN", "program": "our DFT code", "energy_above_hull_meV_per_atom": 0, "magnetic_order": "ferromagnetic", "kind_of_order_is_decided_in_this_method": false}, "notes_on_the_results": {"notes": ["The remaining notes are on the crystal's structure and ground state.", "The magnetic order is undecided, since the lowest states are too close to rank with confidence."]}, "run_times": {"this_property": ["Our DFT code, r²SCAN single point with Bader charges (10 atoms, 720 k-points, spin-polarised): 44 s on 16 vCPUs (AMD EPYC)."]}}